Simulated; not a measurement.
{"formula": "ICl3", "space_group": "P2_1/c", "property": "point defect", "of": {"defect": "Se on Cl's site", "site": ["Cl", "4e", 0.2936, 0.0775, 0.3212]}, "method": {"name": "HSE06 supercell at one k-point, with the atoms held where r²SCAN+rVV10 left them after a search in PBEsol, and corrected for its size", "program": "VASP 6.6.1, with our DFT code for the band gap and the permittivities, and pydefect 0.10.1 for the correction"}, "notes": ["Only the nearest neighbours are listed, so longer bonds may be left out.", "The remaining notes are on the crystal's structure and ground state.", "The gap of a halide in r²SCAN+rVV10 is typically 25 to 35% too narrow, by our tests."], "caution": "Some of these results are doubtful; see the notes after them.", "structure": {"cell": {"a": 5.685, "b": 12.338, "c": 7.247, "beta": 108.73}, "sites": [["I", "4e", 0.0509, 0.1597, 0.0186], ["Cl", "4e", 0.2517, 0.7474, 0.3042], ["Cl", "4e", 0.2936, 0.0775, 0.3212], ["Cl", "4e", 0.2935, 0.0869, 0.8313]], "relaxed_in": "r²SCAN+rVV10", "starting_structure": "a guess, made by putting other elements into another crystal's structure, and relaxing or resizing it with learned potentials"}, "values": {"host_band_gap_eV": 2.89, "stable_charges": [1, 0, -1], "transition_levels": [{"charges": "+1/0", "above_valence_band_eV": 1.13, "below_conduction_band_eV": 1.76}, {"charges": "0/-1", "above_valence_band_eV": 1.62, "below_conduction_band_eV": 1.27}]}, "ground_state": {"method": "r²SCAN+rVV10", "program": "our DFT code", "energy_above_hull_meV_per_atom": 0, "magnetic_order": "none"}, "notes_on_the_results": {"notes": ["Charges from +1 to −1 were calculated, in a supercell of 48 atoms whose images lie 10.5 Å apart. There, at one mean-value k-point, away from Γ, VASP relaxed twelve defect structures with PBEsol, and then, with r²SCAN+rVV10, the best at each charge that the defect held. A relaxation stops, often at its first step in the second functional, once it is predicted to gain under 4 meV more in the first or 8 meV in the second, and that gain is counted. One that runs out of steps may have up to 50 meV left. The size correction (after Kumagai and Oba) uses a static permittivity of 4.5 to 11.6 by axis. Of three sites it is on the one that is lowest at a charge of −1, by 0.19 and 0.52 eV in PBEsol. Its other charges were started only there, and on another site its levels may differ.", "VASP then ran HSE06 on three of the defect's structures and on the perfect cell, with the atoms held. Those are the states that were stable in r²SCAN or might become so, and the hybrid hasn't tested any other charge. The valence-band top is the perfect cell's highest level, moved by r²SCAN's step from its k-point to the true top, and the gap of 2.9 eV is HSE06's by our DFT code. These values leave out spin–orbit coupling, which narrows the ground state's gap by 0.02 eV.", "As the Fermi level rises through the gap, the defect's charge goes from +1 to 0, then −1. (+1/0) lies 1.13 eV above the valence-band top and 1.76 eV below the conduction-band bottom. (0/−1) lies 1.62 eV above the valence-band top and 1.27 eV below the conduction-band bottom.", "Counting from the valence-band top, the study from r²SCAN+rVV10's energies, in the same gap, has (+1/0) at 0.96 eV; (0/−1) at 1.66 eV.", "At a charge of −1, it has 1 Cl at 2.17 Å, where Cl had 1 I at 2.41 Å (of which 1 I is now 2.66 Å away), and lies 0.4 Å off the site, and one Cl atom has moved 1.2 Å towards the defect's site. At a charge of 0, with one unpaired electron and 86% of the atoms' spin on one I and one Cl, it has 1 Cl at 2.18 Å and 1 I at 2.57 Å, where Cl had 1 I at 2.41 Å, and one Cl atom has moved 2.3 Å towards the defect's site. At a charge of +1, it has 1 Cl at 2.22 Å and 1 I at 2.58 Å, where Cl had 1 I at 2.41 Å, and one Cl atom has moved 2.0 Å towards the defect's site.", "At a charge of −1, HSE06 leaves a force of 0.9 eV/Å, net of any in the perfect cell, on an atom, so that state might gain up to some tenths of an eV by relaxing.", "At a charge of +1 and −1 at least one starting structure didn't settle, or rearranged the whole cell, and is left out.", "HSE06 often makes so wide a gap too narrow, by a few tenths of an eV or, in the widest, by over 2 eV, so levels may lie further from one edge or both than is given, and one just inside the true gap may be missed."], "on_the_method": {"known_error": "Only two deep acceptors' levels were checked, which were 0.06 and 0.13 eV deeper than measured."}}, "run_times": {"this_property": ["Our DFT code, r²SCAN single point (16 atoms, 24 k-points): 18 s on 4 vCPUs (Intel Xeon).", "Our DFT code, r²SCAN single point (16 atoms, 90 k-points): 13 s on 16 vCPUs (Intel Xeon).", "Our DFT code, r²SCAN single point with band energies, 4 runs (16 atoms, 24 k-points): from 7 s (bands at 42 k-points) to 12 s (bands at 72 k-points) on 16 vCPUs (Intel Xeon), summing to 37 s.", "Our DFT code, r²SCAN single point with band energies, 3 runs (16 atoms): from 28 s to 29 s (both of those: 24 k-points, bands at 15 k-points) on 4 vCPUs (Intel Xeon), summing to 85 s.", "Our DFT code, HSE06 single point with band energies (16 atoms, 24 k-points, bands at 4 k-points): 95 s on 32 vCPUs (Intel Xeon).", "Our DFT code, r²SCAN DFPT Γ-point phonons, permittivity and Born charges with their ground state (16 atoms, 40 k-points, further k-points of its own for the field's response): 80 s on 16 vCPUs (Intel Xeon).", "pydefect, finite-size charge corrections, 12 runs: 1 to 3 s each on 4 vCPUs (AMD EPYC), summing to 25 s.", "Its runs, timed or not, include those on the perfect crystal, and the semilocal search for the defect's structures."]}}